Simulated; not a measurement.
{"formula": "Mg2ZnNiO4", "space_group": "P2/m", "property": "band gap", "method": {"name": "HSE06, without phonons or spin–orbit coupling", "program": "dft", "known_error": "In our tests on 44 magnetic insulators of 3d metals, HSE06 missed the measured gap, mostly an edge of absorption, by 0.7 eV on average, and was usually too wide."}, "notes": ["Whether the gap is direct is judged in the zone of the magnetic cell, which is twice as large as the crystal's primitive cell and folds its bands.", "Excitations within a partly filled d shell can absorb light far below this gap.", "The remaining notes are on the crystal's structure and ground state.", "r²SCAN+U can choose the wrong magnetic order, or give one to a crystal that really has none."], "values": {"band_gap_eV": 4.66, "gap_type": "indirect", "least_direct_gap_eV": 4.88, "sizes_of_the_largest_moments_within_atomic_spheres_μB": {"Ni": 1.71}}, "structure": {"cell": {"a": 5.14, "b": 2.988, "c": 5.175, "beta": 109.62}, "sites": [["Mg", "1a", 0, 0, 0], ["Mg", "1f", 0, 0.5, 0.5], ["Zn", "1e", 0.5, 0.5, 0], ["Ni", "1g", 0.5, 0, 0.5], ["O", "2m", 0.2444, 0, 0.7465], ["O", "2n", 0.2458, 0.5, 0.2504]], "relaxed_in": "r²SCAN+U (U = 2.4 eV on Ni)", "starting_structure": "a calculated one from the Alexandria database"}, "ground_state": {"method": "r²SCAN+U", "program": "dft", "energy_above_hull_meV_per_atom": 35, "band_gap_eV": 3.68, "magnetic_order": "antiferromagnetic"}, "run_times": {"this_property": ["HSE06 single point with band energies (16 atoms, 40 k-points, bands at 9 k-points, spin-polarised): 30 s on 16 vCPUs (AMD EPYC)."]}}